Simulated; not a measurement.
{"formula": "CrNi12Al3", "space_group": "P4/mmm", "property": "magnetic moments under pressure", "method": {"name": "r²SCAN, from cells of slightly less and more volume with the shape and atoms relaxed, at 0 K", "program": "dft", "known_error": "In our tests of r²SCAN on three strongly magnetic metals, the net moment's fall with pressure was within 12% of the measured one in two of them, but three times too small in YFe₂, and in 29 crystals whose d ln m/d ln V was 1 or more, another meta-GGA found no magnetic order in half, and typically differed by a factor of two in the rest."}, "notes": ["The remaining notes are on the crystal's structure and ground state.", "r²SCAN puts the magnetic metals Cr, Fe and Co too low in energy beside many of their compounds, so one that has been made can seem unstable, most of all where that element is among its competing phases.", "r²SCAN can give a metal moments that are too large, or that the real one lacks, and can choose the wrong order."], "values": {"log_moment_slope_with_log_volume": 1.97, "hydrostatic_bulk_modulus_GPa": 201}, "structure": {"cell": {"a": 3.523, "c": 14.093}, "sites": [["Cr", "1a", 0, 0, 0], ["Ni", "1c", 0.5, 0.5, 0], ["Ni", "1d", 0.5, 0.5, 0.5], ["Ni", "2h", 0.5, 0.5, 0.2494], ["Ni", "4i", 0, 0.5, 0.124], ["Ni", "4i", 0, 0.5, 0.3749], ["Al", "1b", 0, 0, 0.5], ["Al", "2g", 0, 0, 0.2512]], "relaxed_in": "r²SCAN", "starting_structure": "a calculated one, made by putting other elements into a structure from the Materials Project or the Crystallography Open Database and relaxing it with the learned potential PET-OMat"}, "ground_state": {"method": "r²SCAN", "program": "dft", "energy_above_hull_meV_per_atom": 2, "magnetic_order": "ferrimagnetic"}, "notes_on_the_results": {"notes": ["With 2% less and more volume (steps of 0.02 in ln V), and the shape and atoms relaxed, in the same magnetic order, the pressure changes by +4.21 and −3.83 GPa, which is a bulk modulus of 201 GPa. Each 1% of volume changes a by 0.33% and c by 0.34%.", "The integral of the spin density's size, which is 0.42 μB per atom, changes by −3.93% when squeezed and by +3.96% when stretched, so d ln m/d ln V is 1.97. The net moment changes by −0.013 and +0.015 μB per formula unit."]}, "run_times": {"this_property": ["r²SCAN relaxation in a fixed cell, 7 runs (16 atoms, 512 k-points, spin-polarised): from 22 s (1 step) to 63 s (3 steps) on 16 vCPUs, summing to 4.1 min."]}}